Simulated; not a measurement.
{"formula": "La3AlN", "space_group": "Pm-3m", "property": "surface energy and work function", "of": {"face": "(1 1 0)", "termination": "half a plane of La, with LaAlN at 1.80 Å beneath it as cut"}, "method": {"name": "r²SCAN+rVV10 on a slab", "program": "dft", "known_error": "In our r²SCAN tests, work functions were 0.2 eV too low on average and up to 0.7 (37 faces of 16 crystals), and five elements' mean surface energies within 21% of measurement; compounds' are untested."}, "notes": ["The surface stress is rough: in our test on one face of a metal, it went from 0.8 to 1.9 N/m with the mesh and the thickness.", "The cut leaves half of one plane on each side, and a face that ends in a whole plane can have very different values.", "The cut breaks 21.9 La–La (3.59 Å), 16.4 La–Al (3.59 Å) and 5.5 La–N (2.54 Å) bonds per nm², for the two new faces together.", "The slab is bare and stoichiometric. A learned potential (PET-OMat) chose its cut and starting positions, from which r²SCAN+rVV10 relaxed it. A reconstruction may have been missed, and no other thickness was tried."], "values": {"surface_energy_J_per_m2": 1.14, "work_function_eV": 2.29, "tensile_surface_stress_averaged_over_directions_N_per_m": 1.2, "outer_atoms_move_out_from_slab_middle_A": {"La": -0.39}}, "structure": {"cell": {"a": 5.082}, "sites": [["La", "3c", 0, 0.5, 0.5], ["Al", "1a", 0, 0, 0], ["N", "1b", 0.5, 0.5, 0.5]], "relaxed_in": "r²SCAN+rVV10", "starting_structure": "a calculated one from the Materials Project", "slab": {"atoms": 20, "thickness_A": 14.4, "surface_cell": {"a": 5.08, "b": 7.19, "gamma": 90.0}}}, "ground_state": {"method": "r²SCAN+rVV10", "program": "dft", "energy_above_hull_meV_per_atom": 0, "magnetic_order": "none"}, "run_times": {"this_property": ["The learned potential PET-OMat, first guess at the structure, which DFT may not use (5 atoms): 10 s on 4 vCPUs (AMD EPYC).", "The learned potential PET-OMat, screening and relaxations of candidate slabs, 3 runs (at most 112 atoms): from 32 s (1 face) to 2.8 min (7 faces) on 16 vCPUs (AMD EPYC), summing to 4.3 min.", "r²SCAN+rVV10 relaxation in a fixed cell, 4 runs (cell with vacuum): from 20 s (15 atoms, 64 k-points, 4 steps) to 1.9 min (50 atoms, 18 k-points, 6 steps) on 16 vCPUs (AMD EPYC), summing to 4.0 min.", "r²SCAN+rVV10 single point, 5 runs: from 15 s (15 atoms, 121 k-points, cell with vacuum) to 82 s (50 atoms, 40 k-points, cell with vacuum) on 16 vCPUs (AMD EPYC), summing to 4.1 min.", "r²SCAN+rVV10 single point, 3 runs (5 atoms): from 22 s (1,573 k-points) to 48 s (1,472 k-points) on 4 vCPUs (AMD EPYC), summing to 1.8 min.", "Together these used 3.4 vCPU-hours.", "These runs were for 4 cuts of its faces together."]}}